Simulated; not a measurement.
{"formula": "Ba16Rh3Au5", "space_group": "Cm", "property": "Bader charges", "method": {"name": "r²SCAN, with Bader's analysis of the density", "program": "our DFT code", "known_error": "In our tests on over 100 crystals, our DFT code's and VASP's mean charges of an element differed by 0.01 e in the median, and by about 0.3 e at most, in perchlorates, where our DFT code's match a calculation with all the electrons."}, "notes": ["Sites are numbered by element in the order of the structure's list, and are given only where an element's atoms differ by 0.05 e or more.", "A Bader charge is not an oxidation state: in a salt it's usually smaller, and in an alloy it also counts how the atoms share the space.", "Our own script averages the atoms' charges, and gives any maximum of the density on a bond between two like atoms of a non-metal or metalloid to those atoms.", "Electrons between the atoms, as in an electride, count as an atom's unless the density has a maximum there.", "The values leave out spin–orbit coupling."], "structure": {"cell": {"a": 16.105, "b": 9.212, "c": 15.173, "beta": 90.34}, "sites": [["Ba", "2a", 0, 0, 0], ["Ba", "2a", 0.0025, 0, 0.5036], ["Ba", "2a", 0.1548, 0, 0.7832], ["Ba", "2a", 0.3139, 0, 0.2777], ["Ba", "2a", 0.4803, 0, 0.5179], ["Ba", "2a", 0.5005, 0, 0.0072], ["Ba", "2a", 0.65, 0, 0.7812], ["Ba", "2a", 0.8288, 0, 0.2655], ["Ba", "4b", 0.0812, 0.2389, 0.278], ["Ba", "4b", 0.2273, 0.2594, 0.0099], ["Ba", "4b", 0.2405, 0.2306, 0.5138], ["Ba", "4b", 0.4199, 0.2499, 0.7764], ["Rh", "2a", 0.1598, 0, 0.3938], ["Rh", "4b", 0.0751, 0.2512, 0.8922], ["Au", "2a", 0.3251, 0, 0.655], ["Au", "2a", 0.6568, 0, 0.1512], ["Au", "2a", 0.8246, 0, 0.8909], ["Au", "4b", 0.4076, 0.2501, 0.3907]], "relaxed_in": "r²SCAN", "starting_structure": "a calculated one from the Alexandria database"}, "values": {"mean_charges_e": {"Ba": 0.85, "Rh": -1.88, "Au": -1.59}, "charges_of_unlike_sites_e": {"Ba1": 0.89, "Ba2": 0.77, "Ba3": 0.87, "Ba4": 0.87, "Ba5": 0.66, "Ba6": 0.93, "Ba7": 0.92, "Ba8": 0.85, "Ba9": 0.85, "Ba10": 0.8, "Ba11": 0.9, "Ba12": 0.87, "Rh1": -1.93, "Rh2": -1.85, "Au1": -1.67, "Au2": -1.64, "Au3": -1.49, "Au4": -1.58}, "mean_basin_volumes_Å3": {"Ba": 46.2, "Rh": 43.4, "Au": 51.1}}, "ground_state": {"method": "r²SCAN", "program": "our DFT code", "energy_above_hull_meV_per_atom": 7, "magnetic_order": "none"}, "run_times": {"this_property": ["Our DFT code, r²SCAN single point with Bader charges (24 atoms, 96 k-points): 2.3 min on 16 vCPUs (Intel Xeon)."]}}